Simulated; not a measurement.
{"formula": "GeSi", "space_group": "F-43m", "property": "point defect", "of": {"defect": "Ni on Si's site"}, "method": {"name": "r²SCAN supercell at one k-point, searched from several starting structures in PBEsol, corrected for its size, and set against HSE06's band edges, with the energies of the states that are stable or nearly so from a larger supercell of 128 atoms", "program": "VASP 6.6.1, with our DFT code for the band edges and the permittivity, and pydefect 0.10.1 for the correction", "known_error": "Twenty-nine levels of Ti to Cu, nearly all in tetrahedral semiconductors, were 0.2 eV from measured ones on average, but both in gaps of over 3.5 eV were 0.8 too high; formation energies were 0.5 eV off for Schottky and Frenkel pairs, nearly all in halides, and a like calculation of neutral oxygen vacancies was 0.8 eV off; those tests had no larger supercell. This method failed a later check on 3d metals on a host atom's site, though it would have passed without the cases in Ge. It missed 8 of 35 measured levels, and we allowed at most a fifth. With each missed one put at a band edge, it was off by 19% of the gap on average, and a guess of mid-gap by 23%. That leaves out 10 more, which it hadn't been run for. Of the 19 in hosts other than Ge it missed 1, and was off by 10%, against that guess's 24%."}, "caution": "Some of these results are doubtful; see the notes after them.", "structure": {"cell": {"a": 5.545}, "sites": [["Ge", "4a", 0, 0, 0], ["Si", "4c", 0.25, 0.25, 0.25]], "relaxed_in": "r²SCAN", "starting_structure": "a calculated one from the Materials Project"}, "values": {"host_band_gap_eV": 1.1, "stable_charges": [0, -1, -2], "further_charges_may_be_stable": true, "transition_levels": [{"charges": "0/-1", "above_valence_band_eV": 0.59, "below_conduction_band_eV": 0.51}, {"charges": "-1/-2", "above_valence_band_eV": 1.07, "below_conduction_band_eV": 0.03}], "formation_energy_with_fermi_level_at_valence_band_top_eV": {"0": 2.48, "-1": 3.07, "-2": 4.14, "-3": 5.57}, "formation_energy_with_fermi_level_in_mid_gap_eV": 2.48, "growth_for_these_energies": {"favours_the_defect": "most", "chemical_potentials_from_elements_at_0_K_eV": {"Ni": -1.05, "Si": 0.0}, "in_equilibrium_with": ["the phases into which the crystal would decompose, in its place", "elemental Si", "solid NiSi₂ from the Materials Project"]}, "unpaired_electrons": {"0": null, "-1": 1, "-2": null}, "capture_of_a_carrier": {"charge_before": -1, "captures": "hole", "zero_phonon_line_eV": 0.59, "relaxation_energy_eV": 0.13, "mean_phonon_energy_meV": 28, "huang_rhys_factor": 4.8, "classical_barrier_to_nonradiative_capture_eV": 0.4, "emission_peak_if_radiative_eV": 0.46, "emission_width_at_300_K_eV": 0.2}}, "ground_state": {"method": "r²SCAN", "program": "our DFT code", "energy_above_hull_meV_per_atom": 13, "magnetic_order": "none"}, "notes_on_the_results": {"notes": ["Charges from 0 to −4 were calculated, in a supercell of 54 atoms whose images lie 11.8 Å apart. There, at one mean-value k-point, away from Γ, VASP relaxed 26 defect structures with PBEsol, and then, with r²SCAN, the best at each charge that the defect held. A relaxation stops, often at its first step in the second functional, once it is predicted to gain under 4 meV more in the first or 8 meV in the second, and that gain is counted. One that runs out of steps may have up to 50 meV left. The size correction (after Kumagai and Oba) uses a static permittivity of 13.0.", "Aligned by the mean electrostatic potential, HSE06's valence-band top lies 0.20 eV below r²SCAN's, and its conduction-band bottom 0.13 eV above r²SCAN's, whose gap is 0.78 eV with the supercell's settings. Unless it is said below, a deep level stays put while those edges move, so its depth changes by that edge's shift.", "With r²SCAN, VASP also relaxed the states that are stable or nearly so in a larger supercell, of 128 atoms whose images lie 15.7 Å apart, and corrected them likewise. That changed their energies by +0.16 eV at 0, +0.19 eV at −1, +0.20 eV at −2 and +0.04 eV at −3. The results include those changes, while the structures, the relaxation that follows a capture and any other state's energy are the first cell's. Counting from the valence-band top, the first cell alone gave (0/−1) at 0.56 eV; (−1/−2) at 1.05 eV. A still larger cell might move the formation energy by up to as much again, either way.", "At a charge of −2, it has 4 Ge at 2.24 Å, where Si had 4 Ge at 2.40 Å. At a charge of −1, with one unpaired electron and 65% of the atoms' spin on one Ni, it has 4 Ge at 2.26 to 2.30 Å, where Si had 4 Ge at 2.40 Å. At a charge of 0, it has 4 Ge at 2.26 to 2.34 Å, where Si had 4 Ge at 2.40 Å.", "These energies put the crystal 13 meV per atom above its competing phases of other formulas, which is within the functional's error, so it is taken as level with them, which narrows the chemical potentials' range or fixes them.", "At a charge of −1 the defect can capture a hole from the valence-band top, which frees 0.59 eV. The atoms then move, by 2.4 amu^½ Å in mass-weighted distance, and give 0.13 eV to phonons, so the emission peaks at 0.46 eV. By the forces that set off that motion, the phonons' mean energy is 28 meV, and so the Huang–Rhys factor is 4.8. That makes the band 0.14 eV wide at half its height in the cold, and 0.20 eV at 300 K. The two states' parabolas cross 0.40 eV up, which is the classical barrier to capture without light. Any error in HSE06's gap passes into these energies. Stiff modes rule the phonons' mean energy, so the Huang–Rhys factor is a lower bound. This isn't the light of a transition within Ni's own d or f shells, which wasn't calculated. In our tests in GaN, this method's emission peaks were 0.15 to 0.9 eV too low.", "Where Ni has a partly filled d or f shell, its levels are less sure, since r²SCAN misplaces such a shell. The spin isn't settled, since in the first supercell, with two unpaired electrons the charge of 0 lies only about 0.14 eV higher than with none; and with two unpaired electrons the charge of −2 lies only about 0.07 eV higher than with none. No run was made at a positive charge, since the search stops where PBEsol shows no level of the defect's own for more holes, so such a state isn't ruled out. That near the conduction-band bottom, and at so high a charge, (−1/−2) may not lie in the gap at all, given the error of the correction for the cell's size.", "With the Fermi level at the valence-band top, the formation energy is 7.69 eV at a charge of −4. By these runs that charge is never stable, and in a larger cell the defect may not keep it.", "At a charge of −3, where it isn't stable, the last carriers may be the band's own, which only so small a cell holds near the defect. The level (−1/−2) lies inside r²SCAN's own conduction band, and would leave the gap if it moved with that edge to HSE06's. Only the nearest neighbours are listed, so longer bonds may be left out.", "Another form of this crystal is 5 meV per atom lower, so this one may be unstable to a distortion that this supercell can't hold.", "The functionals r²SCAN, HSE06 and DD-RSH-CAM agree that this defect can turn negative (an acceptor level), but not on its charges: in r²SCAN it is stable at a charge of 0, −1 and −2; in HSE06 and DD-RSH-CAM at 0 and −1. A level counts here however deep it is, and needn't dope the crystal. Further charges may be stable in each. The one level that can be compared is (0/−1): r²SCAN and HSE06 put it 54% and 49% of the way up their gaps, and differ by 5% of the gap. Levels that aren't settled in DD-RSH-CAM are left out of this comparison, and the functionals may differ more on those. These results aren't independent: each hybrid starts from r²SCAN's structures and spins and tries no other charge, and r²SCAN takes HSE06's band edges.", "Across a series of dopants on Si's site in this crystal, r²SCAN, HSE06 and DD-RSH-CAM mostly agree on the trend of the levels that all three give as values. Among 7 dopants, 18 pairs of those levels have the same charges and lie at least 5% of the gap apart in some functional, and all three put 15 of these pairs in the same order. That leaves out any level that one of them doesn't settle, on which they may agree less. On whether a dopant can turn positive, negative, both or neither anywhere in the gap, they agree for 11 of the 14 whose stable charges all three give.", "The remaining notes are on the crystal's structure and ground state.", "At its size, the gap in r²SCAN is typically 20 to 40% too narrow, by our tests, and can be under half the real one."]}, "run_times": {"this_property": ["Our DFT code, r²SCAN single point (2 atoms, 6×6×6 k-mesh): 2 s on 4 vCPUs (AMD EPYC 9R05).", "Our DFT code, HSE06 single point with band energies (2 atoms, 7×7×7 k-mesh, bands at 3 k-points): 6 s on 16 vCPUs (AMD EPYC).", "Our DFT code, r²SCAN single point with band energies (2 atoms, 432 k-points, bands at 4 k-points): 3 s on 4 vCPUs (Intel Xeon 6975P-C).", "Our DFT code, r²SCAN DFPT Γ-point phonons, permittivity and Born charges with their ground state (2 atoms, 7×7×7 k-mesh, 10×10×10 k-mesh for the density and further k-points of its own for the field's response): 12 s on 4 vCPUs (Intel Xeon 6975P-C).", "pydefect, finite-size charge corrections, 31 runs: 2 to 3 s each on 4 vCPUs, summing to 72 s.", "Its runs, timed or not, include those on the perfect crystal, and any on an element, but not those behind its hull of competing phases."]}}